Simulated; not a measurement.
{"formula": "Ti2FePdCu2Al2", "space_group": "P-4m2", "property": "relaxed structure and formation energy", "method": {"name": "r²SCAN", "program": "dft", "known_error": "On magnetic metals in our tests, it missed measured formation enthalpies by 0.08 eV per atom and volumes by 2% on average. Its competing phases and elements may have used any of our builds. Put on one zero, their energies agreed within 0.13 meV per atom in nine of ten, but about one magnetic run in fifty ended in another state."}, "notes": ["A learned potential took the relaxation's first steps, and DFT finished it. No distortion of lower symmetry was looked for, except any that an order of spins or orbitals brings, so the crystal may be unstable against one.", "The hull is built from a list of measured and predicted phases of these elements, in the same method. Most of those were relaxed by a learned potential and then loosely by DFT, which in a few left the potential's cell as it was.", "In our tests the cohesive energies of 22 transition metals missed by 0.4 eV per atom on average, and a compound carries its elements' errors in proportion.", "The states at the Fermi level are averaged over about 0.1 eV.", "A label such as Cu1 counts that element's sites, in the structure's order.", "Our list of phases has no other structure of this formula, so none was compared.", "r²SCAN puts the magnetic metals Cr, Fe and Co too low in energy beside many of their compounds, so one that has been made can seem unstable, most of all where that element is among its competing phases. In our tests, the formation energies of CoSb, Co₂P, Zr₂Co, HfCo₂, FeGe, FeSi and Cr₃Si lay about 0.1 to 0.2 eV per atom above measured ones, but those of Pt's alloys with Cr or Fe (CrPt₃, FePt, FePt₃ and Fe₃Pt) lay about as far below.", "r²SCAN can give a metal moments that are too large, or that the real one lacks, and can choose the wrong order."], "structure": {"cell": {"a": 4.243, "c": 6.093}, "sites": [["Ti", "2g", 0, 0.5, 0.2396], ["Fe", "1a", 0, 0, 0], ["Pd", "1c", 0.5, 0.5, 0.5], ["Cu", "1b", 0.5, 0.5, 0], ["Cu", "1d", 0, 0, 0.5], ["Al", "2g", 0, 0.5, 0.759]], "relaxed_in": "r²SCAN", "before_relaxation": {"source": "a calculated one from the Open Quantum Materials Database", "space_group": "P-4m2", "cell": {"a": 4.244, "c": 6.078}, "sites": [["Ti", "2g", 0, 0.5, 0.2315], ["Fe", "1a", 0, 0, 0], ["Pd", "1c", 0.5, 0.5, 0.5], ["Cu", "1b", 0.5, 0.5, 0], ["Cu", "1d", 0, 0, 0.5], ["Al", "2g", 0, 0.5, 0.7581]]}}, "values": {"formation_energy_eV_per_atom": -0.449, "energy_above_hull_meV_per_atom": 11, "cohesive_energy_eV_per_atom": 4.59, "band_gap_eV": 0.0, "states_at_fermi_level_per_eV_per_atom": 0.59, "unenhanced_sommerfeld_coefficient_mJ_per_K2_per_mol_of_atoms": 1.39, "density_g_per_cm3": 6.65, "volume_Å3_per_atom": 13.71, "magnetic_order": "antiferromagnetic", "kind_of_order_is_decided_in_this_method": true, "net_moment_μB_per_formula_unit": 0.0, "dimensions_of_bonding": 3, "is_polar": false, "nearest_neighbours_Å": {"Cu–Al": 2.58, "Fe–Al": 2.58, "Ti–Cu": 2.58, "Ti–Fe": 2.58, "Pd–Al": 2.64}, "neighbours": {"Ti": "2 Fe at 2.58 Å, 4 Cu (2 at 2.58 and 2 at 2.65 Å), 2 Pd at 2.65 Å and 5 Al (1 at 2.93 and 4 at 3.00 Å)", "Fe": "4 Ti at 2.58 Å, 4 Al at 2.58 Å and 6 Cu (4 at 3.00 and 2 at 3.05 Å)", "Pd": "4 Al at 2.64 Å, 4 Ti at 2.65 Å and 6 Cu (4 at 3.00 and 2 at 3.05 Å)", "Cu1": "4 Ti at 2.58 Å, 4 Al at 2.58 Å, 4 Fe at 3.00 Å and 2 Pd at 3.05 Å", "Cu2": "4 Al at 2.64 Å, 4 Ti at 2.65 Å, 4 Pd at 3.00 Å and 2 Fe at 3.05 Å", "Al": "2 Fe at 2.58 Å, 4 Cu (2 at 2.58 and 2 at 2.64 Å), 2 Pd at 2.64 Å and 5 Ti (1 at 2.93 and 4 at 3.00 Å)"}, "lowest_mixture_of_other_formulas": [{"formula": "Ti2PdCu3Al2", "space_group": "P-4m2", "share_of_atoms": 0.5, "formation_energy_eV_per_atom": -0.457, "structure_is_from": "OQMD"}, {"formula": "TiFe2", "space_group": "Fd-3m", "share_of_atoms": 0.188, "formation_energy_eV_per_atom": -0.218, "structure_is_by_analogy": true}, {"formula": "TiCuAl", "space_group": "Cmcm", "share_of_atoms": 0.188, "formation_energy_eV_per_atom": -0.401, "structure_is_from": "our own calculations"}, {"formula": "PdAl", "space_group": "P2_13", "share_of_atoms": 0.125, "formation_energy_eV_per_atom": -0.926, "structure_is_from": "the Materials Project"}], "energy_above_that_mixture_meV_per_atom": 11}, "notes_on_the_results": {"notes": ["The formation energy is relative to ω-Ti (lower in r²SCAN than its usual form), ferromagnetic bcc Fe, fcc Pd (ferromagnetic in r²SCAN, unlike the real metal; the moments lower that metal by about 10 meV per Pd atom), fcc Cu and fcc Al.", "The TiFe₂ in the mixture lies 7 meV per atom below a measured form, which is in space group P6_3/mmc (COD 1539904)."]}, "run_times": {"relaxation_and_ground_state": ["The learned potential PET-OMat, first guess at the structure, which DFT may not use (8 atoms): 7 s on 4 vCPUs (AMD EPYC).", "r²SCAN single point, 4 runs (8 atoms, spin-polarised): from 25 s (96 k-points) to 69 s (400 k-points, light settings) on 4 vCPUs (AMD EPYC), summing to 3.4 min.", "r²SCAN relaxation (8 atoms, 384 k-points, spin-polarised, 5 steps): 16 s on 16 vCPUs (AMD EPYC).", "r²SCAN single point, 9 runs: from 10 s (8 atoms, 392 k-points, light settings) to 40 s (8 atoms, 768 k-points, spin-polarised) on 4 vCPUs (AMD EPYC), summing to 4.0 min.", "r²SCAN single point, 6 runs (16 atoms, spin-polarised): from 14 s (200 k-points, light settings) to 26 s (392 k-points) on 16 vCPUs (AMD EPYC), summing to 1.9 min.", "r²SCAN single point with band energies (16 atoms, 392 k-points, bands at 113 k-points, spin-polarised): 31 s on 16 vCPUs (AMD EPYC).", "Together these used 73 vCPU-minutes."]}}